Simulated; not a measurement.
{"formula": "LaYO2(O2)", "space_group": "Cm", "property": "refractive index and optical absorption", "method": {"name": "r²SCAN by independent particles, moved to HSE06's gap, without excitons, local fields, phonons or spin–orbit coupling", "program": "dft", "known_error": "In our tests on 54 crystals with direct gaps over 1.2 eV, it missed the refractive index measured below the gap by 3% on average, while Abbe numbers were about a quarter too high, and absorption near the edge was often only half the measured."}, "notes": ["Local fields, which are strong in a molecule or a molecular ion, would lower the index most along its bonds, and can halve the birefringence. r²SCAN misplaces the f levels of La, so the transitions from or to them are unreliable.", "Coordinates of k are in the reciprocal axes of the conventional cell.", "The remaining notes are on the crystal's structure and ground state.", "The gap in r²SCAN is typically 20 to 30% too narrow, by our tests."], "structure": {"cell": {"a": 6.66, "b": 3.982, "c": 6.461, "beta": 97.99}, "sites": [["La", "2a", 0, 0, 0], ["Y", "2a", 0.3981, 0, 0.4615], ["O", "2a", 0.0522, 0, 0.3871], ["O", "2a", 0.3546, 0, 0.1062], ["O", "2a", 0.6239, 0, 0.787], ["O", "2a", 0.7826, 0, 0.6462]], "relaxed_in": "r²SCAN", "starting_structure": "a calculated one from the Alexandria database"}, "values": {"refractive_index_at_long_wavelengths": 1.95, "electronic_permittivity": 3.79, "refractive_index_at_589_nm": 1.98, "refractive_index_at_589_nm_by_polarisation": {"along b": 1.93, "at 44° from c": 1.94, "at 36° from a": 2.06}, "birefringence_at_long_wavelengths": 0.12, "birefringence_at_589_nm": 0.129, "abbe_number": 43, "onset_of_direct_absorption_at_1_per_μm_eV": 5.62, "onset_above_band_gap_eV": 0.1, "onset_of_direct_absorption_at_10_per_μm_eV": 5.88, "direct_absorption_at_589_nm_per_μm": 0, "efficiency_of_an_ideal_solar_cell_0.5_μm_thick_by_direct_absorption_percent": 0.0}, "ground_state": {"method": "r²SCAN", "program": "dft", "energy_above_hull_meV_per_atom": 28, "magnetic_order": "none"}, "notes_on_the_results": {"notes": ["Every transition is moved up by 1.23 eV, which makes the least direct gap 5.60 eV, as in HSE06. The band gap in HSE06 is 5.52 eV, and without phonons nothing is absorbed between the two.", "The transition across r²SCAN's least direct gap, at the zone-boundary point k = (1, 0, −0.5), is weak: its Kane energy 2|p|²/m is 0.05 eV, as a mean over polarisations. The first transition at that point whose mean Kane energy is 1 eV or more lies 1.23 eV higher.", "Some polarisation reaches 1 per μm at 5.61 eV, and at 5.70 eV all of them do, a spread of 0.09 eV.", "Up to 13 eV, the mean ε₂, smoothed, has peaks of 4.6 at 8.0 eV and 9.4 at 11.3 eV.", "The onsets share the error of HSE06's gap. In our tests on crystals other than halides to which it gave 4 to 6 eV, HSE06 missed 14 measured band gaps by 0.4 eV on average, nearly always too narrow, and 28 edges of absorption by as much, either way."]}, "run_times": {"this_property": ["HSE06 single point with band energies (6 atoms, 64 k-points, bands at 7 k-points): 20 s on 16 vCPUs (AMD EPYC).", "r²SCAN single point with independent-particle optics, 2 runs (6 atoms, 196 k-points): 12 s (1 k-point for the optics, 29 empty bands) and 2.5 min (36 empty bands) on 4 vCPUs.", "Together these used 16 vCPU-minutes."]}}